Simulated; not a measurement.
{"film": "organosilicate glass (SiCOH) with one methyl group to each Si", "guest": "Fe", "charge": "+1", "method": "Plane-wave PAW DFT in our DFT code, at Γ, in fixed periodic cells with one added atom of the guest. Many starts were proposed by a learned potential, and r²SCAN found every structure here, with a cutoff of 330 eV, coarse grids and a held total spin. Energies are single points at those structures, with a free spin and the program's search for lower electronic states, in r²SCAN, r²SCAN+rVV10 and PBEsol at 570 eV, and in HSE06 and DD-PBE0 at 510 eV. (The cutoffs are smooth, and the program's warnings quote their upper ends, 10% higher.) Another method may prefer another site, spin or path than r²SCAN's. DD-PBE0 is PBE0 with 1/ε∞ of exact exchange, here 0.47. A full shell with a wide gap was tested for a magnetic state only in r²SCAN. There is no spin–orbit coupling, and no thermal or zero-point term. A cell's highest filled and lowest empty Kohn–Sham levels are given where they lie at the guest, shifted for its images, which can put them outside the gap.", "cells": "The film is modelled by 5 periodic cells, with no surface, which were chosen from 12 for a low energy and a wide gap. Each was built from chosen groups, with no dangling bond, by Wooten, Winer and Weaire's bond switching on our own rough springs, at a chosen 1.3 g/cm³, so its chemistry is assumed, and a deposited film has more defects. The learned potential PET-MAD-S 1.6 then relaxed each, with or without a brief anneal, and kept whichever of 70 or more local disturbances lowered it, and r²SCAN+rVV10 relaxed it to zero stress. This record uses 3 of them.", "check_against_measurements": "This film and charge haven't been checked. In the method's main check, which it missed, singly charged ions' barriers in SiO₂ and As₂Se₃ were about a quarter too low. Six looser comparisons were from 56% too low to 31% too high, and four disputed or doubtful measurements were missed by factors of 2 to 9.", "known_errors": "Cells' barriers scatter by a median 21% of their mean. A missed chain leaves a barrier too high, and a missed site too low. Searched twice as hard from another seed, 11 barriers under 2.8 eV moved by a mean of 7% (37% at worst). Higher ones are usually too high: 11 moved by a mean of 12% (39% at worst), mostly downwards. The RPA, at r²SCAN's structures, differed from 113 full shells' barriers by a mean of 4%, and VASP's r²SCAN from 14 barriers by 1%. In cells four times as large, 9 barriers at charge +1 moved by a mean of 1.4%, and 3 other saddles weren't found again. Real films have rarer and deeper traps, and other defects, than a few small cells do.", "film_alone": {"atoms_in_a_cell": {"Si": 22, "C": 22, "O": 33, "H": 66}, "density_g_per_cm3": 1.5, "r²SCAN_permittivity_at_Γ_as_a_median_of_three_cells": {"static": 3.07, "optical": 2.14}, "gap_at_Γ_eV": {"r²SCAN": 6.06, "r²SCAN+rVV10": 5.91, "PBEsol": 5.47, "HSE06": 6.88, "DD-PBE0": 9.55}}, "definitions": "A cell's barrier is the highest top on the lowest chain of hops found that takes the guest from its lowest site to a site at least 10 Å away, and counts from the lowest site. The search, in r²SCAN, pulled the guest from the low sites in many directions, ran elastic bands between some of them, converged the saddles that mattered, and relaxed to both sides of each. The other methods were run only at the first site and r²SCAN's one or two highest tops, so they can miss their own highest. It's that atom's own barrier, with no field and no other defect. The charge is the whole cell's, and the barrier has no correction for its images. The film's strain energy is that of its atoms as they stand, with the guest taken away, over the untouched film. Its lasting change compares the last site with the first, each emptied and relaxed. Two of the film's atoms count as bonded up to 0.33 Å over their covalent radii's sum, unless both are Si, Ge, B or P and they share two or more N, O or C neighbours. A bond is listed as broken or made only if their distance also changes by over 0.5 Å, and a metal's contacts with metals, Si or Ge aren't listed.", "this_charge's_mean_energy_over_the_stablest_at_mid-gap_eV": {"r²SCAN": 0.0, "HSE06": 0.0}, "mean_barrier_eV": {"r²SCAN": 0.97, "r²SCAN+rVV10": 0.99, "PBEsol": 0.9, "HSE06": 0.91, "DD-PBE0": 0.95}, "methods_spread_percent_of_r²SCAN's": 9, "methods_agree_on_the_cells'_order": true, "rates": {"about": "log₁₀ of the rate a second of such a move, from each method's mean barrier, with an assumed prefactor of 10¹³ a second, no field, and the film and the charge unchanged. An error of 0.2 eV is 1.5 powers of ten at 400 °C.", "100 °C": {"r²SCAN": -0.1, "r²SCAN+rVV10": -0.4, "PBEsol": 0.8, "HSE06": 0.7, "DD-PBE0": 0.2, "r²SCAN's_slowest_and_fastest_cells": [-6.5, 5.6]}, "400 °C": {"r²SCAN": 5.7, "r²SCAN+rVV10": 5.6, "PBEsol": 6.3, "HSE06": 6.2, "DD-PBE0": 5.9, "r²SCAN's_slowest_and_fastest_cells": [2.2, 8.9]}}, "by_cell": {"cell 1": {"search": "96 pulls and 3 bands met 82 sites and 11 converged saddles, in 6,108 force calls, of which the last 4,432 gained little or nothing.", "barrier_eV": {"r²SCAN": 1.44, "r²SCAN+rVV10": 1.48, "PBEsol": 1.29, "HSE06": 1.36, "DD-PBE0": 1.45}, "r²SCAN": {"lowest_site": {"film's_bonds_changed": "none", "neighbours_Å": "O 2.09, O 2.10, O 2.31, O 2.34", "guest's_Bader_charge_e": 0.86, "cell's_moment_μB": 3.0, "guest's_Hirshfeld_moment_μB": 2.89, "highest_filled_level": {"over_the_film's_valence_edge_eV": 3.16, "share_on_the_guest": 0.86}, "film's_strain_energy_eV": 0.5, "atoms_within_3.6_Å_of_the_guest_xyz": "O -1.49 0.00 1.46; O 1.71 0.33 -1.17; O -0.91 -1.18 -1.77; O 0.85 0.62 2.10; O 2.27 -1.75 0.32; Si -0.64 0.57 2.78; Si 2.92 -0.38 -0.25; O 0.10 2.08 -2.24; Si -2.45 -0.58 -1.73; O -2.28 1.03 -1.76; Si 1.66 1.76 -2.03; O 0.10 -3.11 0.86; Si -2.80 -1.01 1.27; O -3.14 -1.01 -0.32; Si 1.43 -3.10 -0.08; O 3.22 0.60 1.01; Si -0.07 -2.30 -2.66; O 1.01 -2.97 -1.65; Si 2.45 0.87 2.42"}, "highest_top": {"distance_from_the_lowest_site_Å": 10.6, "film's_bonds_changed_since_then": "none", "neighbours_Å": "H 1.74, H 2.02, O 2.07", "guest's_Bader_charge_e": 0.84, "cell's_moment_μB": 3.0, "guest's_Hirshfeld_moment_μB": 2.86, "highest_filled_level": {"over_the_film's_valence_edge_eV": 1.52, "share_on_the_guest": 0.84}, "lowest_empty_level": {"over_the_film's_valence_edge_eV": 3.41, "share_on_the_guest": 0.35}, "film's_strain_energy_eV": 0.81, "atoms_within_3.6_Å_of_the_guest_xyz": "H -0.58 -1.22 1.09; H -1.11 1.10 1.27; O 1.80 0.86 -0.55; C -0.15 -2.21 0.70; H 0.44 2.01 1.60; H 1.11 -0.20 2.36; C -0.63 1.96 1.80; Si 2.75 -0.09 0.45; H -2.55 -1.14 -0.78; H -1.01 -2.76 0.32; Si 1.36 -2.66 -0.32; H -1.66 1.64 -1.90; O 2.60 -1.63 -0.06; C 2.16 0.04 2.19; H 0.07 -2.61 1.70; O 0.01 -0.62 -3.18; Si 1.86 2.15 -1.62; H -1.09 2.85 1.38; O 1.00 -2.66 -1.90; O 0.96 3.28 -0.91"}, "hops": [{"top_eV": 0.5, "top_is": "the highest point of a pull or a band, as no saddle converged", "neighbours_at_the_top_Å": "O 2.16, O 2.30, O 2.32, O 2.55, O 2.56", "next_site_eV": 0.07, "neighbours_there_Å": "O 2.11, O 2.20, O 2.35, O 2.49, O 2.53", "guest_moves_Å": 0.4, "film's_largest_move_Å": 0.3}, {"top_eV": 0.78, "neighbours_at_the_top_Å": "H 1.75, O 2.13, O 2.29", "next_site_eV": 0.54, "neighbours_there_Å": "H 1.82, O 2.16, O 2.20, O 2.29", "guest_moves_Å": 3.7, "film's_largest_move_Å": 0.9}, {"top_eV": 0.93, "top_is": "the highest point of a pull or a band, as no saddle converged", "neighbours_at_the_top_Å": "H 1.77, H 1.97, O 2.17, O 2.23", "next_site_eV": 0.68, "neighbours_there_Å": "H 1.87, H 1.99, H 2.14, O 2.15, O 2.22, O 2.41", "guest_moves_Å": 1.7, "film's_largest_move_Å": 1.0}, {"top_eV": 1.27, "neighbours_at_the_top_Å": "H 1.90, H 1.92, H 2.08, H 2.14, O 2.19", "next_site_eV": 0.57, "neighbours_there_Å": "H 1.89, H 1.96, O 2.07, O 2.19", "guest_moves_Å": 5.5, "film's_largest_move_Å": 0.9, "lesser_sites_passed": 3}, {"top_eV": 1.18, "neighbours_at_the_top_Å": "H 1.80, H 1.86, O 2.04", "next_site_eV": 0.57, "neighbours_there_Å": "H 1.88, H 1.97, O 2.06, O 2.20", "guest_moves_Å": 0.0, "film's_largest_move_Å": 1.9}, {"top_eV": 1.44, "neighbours_at_the_top_Å": "H 1.74, H 2.02, O 2.07", "next_site_eV": 1.25, "neighbours_there_Å": "H 1.86, H 1.89, H 1.98, O 2.13, H 2.17", "guest_moves_Å": 3.4, "film's_largest_move_Å": 2.7, "lesser_sites_passed": 2}], "film's_bonds_changed_at_the_end": "none", "lasting_change_in_the_film_eV": 0.0}}, "cell 2": {"search": "350 pulls and 16 bands met 156 sites and 25 converged saddles, in 13,031 force calls, of which the last 3,796 gained little or nothing.", "barrier_eV": {"r²SCAN": 0.54, "r²SCAN+rVV10": 0.56, "PBEsol": 0.57, "HSE06": 0.5, "DD-PBE0": 0.47}, "r²SCAN": {"lowest_site": {"film's_bonds_changed": "none", "neighbours_Å": "H 1.80, O 2.12, O 2.13, O 2.18", "guest's_Bader_charge_e": 0.88, "cell's_moment_μB": 3.0, "guest's_Hirshfeld_moment_μB": 2.87, "highest_filled_level": {"over_the_film's_valence_edge_eV": 2.17, "share_on_the_guest": 0.88}, "lowest_empty_level": {"over_the_film's_valence_edge_eV": 4.42, "share_on_the_guest": 0.83}, "film's_strain_energy_eV": 0.69, "atoms_within_3.6_Å_of_the_guest_xyz": "H -1.12 -1.39 0.22; O -0.79 1.40 1.39; O 1.99 -0.44 -0.62; O 0.26 0.55 -2.10; C -1.80 -1.13 1.10; Si 1.91 0.59 -1.92; Si -2.25 0.63 1.51; H -1.36 -1.59 1.98; H 0.78 -0.43 2.97; H 1.29 -2.51 1.58; H -2.69 -1.71 0.83; Si 2.75 -1.92 -0.34; H -3.15 -0.71 -1.16; H 2.81 0.92 1.76; Si -0.48 3.05 1.53; H 0.17 3.37 -0.83; H 2.34 2.56 -0.49; O -3.27 1.32 0.47; Si -0.81 0.80 -3.37; H -2.38 1.88 -1.87"}, "highest_top": {"distance_from_the_lowest_site_Å": 7.9, "film's_bonds_changed_since_then": "none", "neighbours_Å": "H 1.93, H 1.94, O 2.24, O 2.36, O 2.41", "guest's_Bader_charge_e": 0.87, "cell's_moment_μB": 3.0, "guest's_Hirshfeld_moment_μB": 2.86, "highest_filled_level": {"over_the_film's_valence_edge_eV": 2.42, "share_on_the_guest": 0.82}, "lowest_empty_level": {"over_the_film's_valence_edge_eV": 4.41, "share_on_the_guest": 0.63}, "film's_strain_energy_eV": 0.47, "atoms_within_3.6_Å_of_the_guest_xyz": "H 0.50 -0.20 1.85; H -1.34 -0.48 1.32; O -0.24 -1.10 -1.93; O -0.43 2.09 -1.01; H 1.87 -1.08 0.98; O 1.61 0.64 -1.68; C 1.33 -0.95 1.92; H -2.54 0.39 0.26; O 1.63 1.93 0.55; Si 1.23 2.11 -1.01; C -2.41 -0.35 1.05; Si 1.01 -0.42 -2.77; H 0.89 -1.90 2.23; O -2.15 -2.43 -0.75; Si -1.37 -2.32 -2.16; H -2.84 0.06 1.97"}, "hops": [{"top_eV": 0.43, "neighbours_at_the_top_Å": "O 2.04, H 2.09, H 2.11, O 2.15, O 2.46", "next_site_eV": 0.28, "neighbours_there_Å": "H 1.85, O 2.14, O 2.16, H 2.20, O 2.48", "guest_moves_Å": 2.3, "film's_largest_move_Å": 0.6}, {"top_eV": 0.43, "neighbours_at_the_top_Å": "H 1.80, H 1.86, H 1.98, O 2.17, O 2.27", "next_site_eV": 0.36, "neighbours_there_Å": "H 1.77, H 1.83, H 2.04, O 2.13, O 2.20", "guest_moves_Å": 1.4, "film's_largest_move_Å": 2.0, "lesser_sites_passed": 2}, {"top_eV": 0.54, "top_is": "the highest point of a pull or a band, as no saddle converged", "neighbours_at_the_top_Å": "H 1.80, H 1.94, H 1.95, H 2.07, O 2.08, H 2.13", "next_site_eV": 0.46, "neighbours_there_Å": "H 1.90, H 1.91, H 1.98, H 1.98, O 2.10", "guest_moves_Å": 1.3, "film's_largest_move_Å": 1.5, "lesser_sites_passed": 1}, {"top_eV": 0.54, "neighbours_at_the_top_Å": "H 1.93, H 1.96, H 1.96, C 2.05, O 2.14, H 2.15", "next_site_eV": 0.23, "neighbours_there_Å": "H 1.89, C 2.02, O 2.06, H 2.08, H 2.11, O 2.35", "guest_moves_Å": 1.5, "film's_largest_move_Å": 1.0}, {"top_eV": 0.54, "neighbours_at_the_top_Å": "H 1.93, H 1.94, O 2.24, O 2.36, O 2.41", "next_site_eV": 0.2, "neighbours_there_Å": "H 1.88, H 1.93, O 2.09, O 2.20, O 2.51", "guest_moves_Å": 4.7, "film's_largest_move_Å": 1.0, "lesser_sites_passed": 7}, {"top_eV": 0.4, "neighbours_at_the_top_Å": "H 1.76, O 2.04, O 2.14", "next_site_eV": 0.25, "neighbours_there_Å": "H 1.88, O 2.21, O 2.26, O 2.47, O 2.48, O 2.50, Si 2.67", "guest_moves_Å": 2.6, "film's_largest_move_Å": 0.6, "lesser_sites_passed": 2}], "film's_bonds_changed_at_the_end": "none", "lasting_change_in_the_film_eV": 0.0}}, "cell 3": {"search": "230 pulls and 12 bands met 154 sites and 27 converged saddles, in 12,862 force calls, of which the last 4,540 gained little or nothing.", "barrier_eV": {"r²SCAN": 0.91, "r²SCAN+rVV10": 0.93, "PBEsol": 0.83, "HSE06": 0.86, "DD-PBE0": 0.93}, "r²SCAN": {"lowest_site": {"film's_bonds_changed": "none", "neighbours_Å": "O 2.07, O 2.07, O 2.21, O 2.22", "guest's_Bader_charge_e": 0.84, "cell's_moment_μB": 3.0, "guest's_Hirshfeld_moment_μB": 2.88, "highest_filled_level": {"over_the_film's_valence_edge_eV": 2.98, "share_on_the_guest": 0.88}, "film's_strain_energy_eV": 0.73, "atoms_within_3.6_Å_of_the_guest_xyz": "O 1.77 0.37 1.00; O -1.42 -0.30 -1.48; O 0.64 -1.65 -1.32; O -0.40 1.20 1.83; Si -0.83 -1.74 -2.05; Si 1.21 1.36 2.20; H -1.79 2.33 -0.07; Si 3.11 0.24 0.02; O -2.71 0.10 1.63; Si -2.76 0.66 -1.61; H 2.26 1.15 -2.09; Si -1.84 1.02 2.64; Si 2.12 -2.39 -1.19; O 3.12 -1.29 -0.53; C -2.29 2.35 -1.04; C 2.97 1.48 -1.33"}, "highest_top": {"distance_from_the_lowest_site_Å": 3.3, "film's_bonds_changed_since_then": "none", "neighbours_Å": "H 1.82, O 2.10, H 2.20, O 2.56", "guest's_Bader_charge_e": 0.85, "cell's_moment_μB": 3.0, "guest's_Hirshfeld_moment_μB": 2.85, "highest_filled_level": {"over_the_film's_valence_edge_eV": 2.08, "share_on_the_guest": 0.88}, "film's_strain_energy_eV": 0.58, "atoms_within_3.6_Å_of_the_guest_xyz": "H -0.64 -1.53 -0.73; O 0.05 2.08 -0.33; H 1.36 -1.33 1.10; H -1.42 -0.06 1.73; C -0.05 -1.72 -1.69; H 2.31 0.18 0.76; C 1.96 -0.51 1.53; O 1.37 0.70 -2.05; H 1.40 0.01 2.31; Si 0.26 -0.25 -2.80; H 0.83 -2.31 -1.45; H -2.81 0.04 0.58; Si 1.27 2.24 -1.48; C -2.51 -0.24 1.59; O -1.10 0.61 -2.90; H -0.56 1.81 2.70; H -0.76 -2.38 -2.19; Si -0.55 3.26 0.68; H -2.68 -1.31 1.74"}, "hops": [{"top_eV": 0.91, "neighbours_at_the_top_Å": "H 1.82, O 2.10, H 2.20, O 2.56", "next_site_eV": 0.64, "neighbours_there_Å": "H 1.83, H 1.89, O 2.10, O 2.18, H 2.21", "guest_moves_Å": 4.8, "film's_largest_move_Å": 1.2, "lesser_sites_passed": 6}, {"top_eV": 0.78, "top_is": "the highest point of a pull or a band, as no saddle converged", "neighbours_at_the_top_Å": "H 1.77, H 1.95, H 2.10, O 2.13, H 2.17", "next_site_eV": 0.26, "neighbours_there_Å": "O 2.02, O 2.11, O 2.16", "guest_moves_Å": 3.6, "film's_largest_move_Å": 1.8, "lesser_sites_passed": 3}, {"top_eV": 0.59, "neighbours_at_the_top_Å": "H 1.76, O 2.10, H 2.10, O 2.16", "next_site_eV": 0.49, "neighbours_there_Å": "H 1.83, H 1.87, O 2.04, O 2.29, O 2.45", "guest_moves_Å": 0.5, "film's_largest_move_Å": 2.1, "lesser_sites_passed": 2}, {"top_eV": 0.61, "top_is": "the highest point of a pull or a band, as no saddle converged", "neighbours_at_the_top_Å": "H 1.72, O 2.03, H 2.21, O 2.27", "next_site_eV": 0.48, "neighbours_there_Å": "H 1.84, H 1.93, O 2.09, O 2.22", "guest_moves_Å": 0.9, "film's_largest_move_Å": 1.3, "lesser_sites_passed": 1}, {"top_eV": 0.81, "neighbours_at_the_top_Å": "H 1.83, H 1.84, O 1.96", "next_site_eV": 0.78, "neighbours_there_Å": "H 1.90, H 1.92, C 2.03, O 2.04, H 2.12", "guest_moves_Å": 2.2, "film's_largest_move_Å": 2.3, "lesser_sites_passed": 2}], "film's_bonds_changed_at_the_end": "none", "lasting_change_in_the_film_eV": 0.1}}}, "run_times": ["further relaxations at one charge, in r²SCAN at the searches' cutoff, in our DFT code, 3 runs (144 atoms): 217 to 243 s each on one H100.", "a stretch of the search for hops, in r²SCAN at the searches' cutoff, in our DFT code, 5 runs (144 atoms): 847 to 4,251 s each on one H100.", "bands that could complete a lower chain, in r²SCAN at the searches' cutoff, in our DFT code, 2 runs (144 atoms): 101 to 164 s each on one H100.", "single points in r²SCAN, with the search for lower states, in our DFT code, 10 runs (143 to 144 atoms): 57 to 938 s each on 8 vCPUs (AMD EPYC 9755).", "single points in r²SCAN, then r²SCAN+rVV10, then PBEsol, with the search for lower states, in our DFT code, 9 runs (144 atoms): 243 to 440 s each on 8 vCPUs (AMD EPYC 9755).", "single points in HSE06, then DD-PBE0, with the search for lower states, in our DFT code, 9 runs (144 atoms): 41 to 79 s each on one H100.", "relaxations of the film with the guest taken out, in r²SCAN at the searches' cutoff, in our DFT code, 3 runs (143 atoms): 238 to 312 s each on 4 vCPUs (AMD EPYC 9755)."]}